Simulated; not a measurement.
{"material": "amorphous Mg₀.₈Si₀.₂O₁.₂ on monolayer MoSe₂", "family": "amorphous insulators on monolayer channels", "design": {"channel": "MoSe2", "host": "Mg", "guest": "Si", "share": 0.2, "nitrogen": 0}, "what": "one periodic stack of amorphous Mg₀.₈Si₀.₂O₁.₂ and monolayer MoSe₂, with two interfaces", "formula": "Mg56Mo12H8O88Se24Si14", "method": "A stack is periodic, with one perfect trigonal prismatic sheet of 12 formula units between the two faces of a film of the insulator. The film was melted and quenched alone by the learned potential PET-MAD, with every mass set to 25 u, and four hydrogens on each face, which extra anions balance (two H₂O in an oxide). Restraints kept it within 21 Å, the anions apart, and each hydrogen on an anion near its face. That potential, with D3's dispersion, laid the sheet on the film and set the stack's height. Then r²SCAN+rVV10 relaxed its atoms for up to about eight steps at Γ, and r²SCAN at one other k-point lined up the sheet and the film's middle by the potentials at their atoms. The insulator's edges are medians over 6 cells of the glass alone, which PET-MAD quenched and r²SCAN relaxed. They are from PBE0 with 1/ε∞ of exact exchange, in one snapshot of PET-MAD's zero-point and 300 K vibrations. The sheet is cut from the 2H crystal, as r²SCAN+rVV10 relaxes that. Its edges are the free sheet's in HSE06, each moved as spin–orbit coupling moves r²SCAN's. The code is our DFT code, but for the crystal, the spin–orbit shifts and the glass's ε∞, which are VASP's.", "check_against_measurements": {"summary": "This method failed its check, against 20 barriers for holes by photoemission on MoS₂ and WS₂ of one or more layers. A change of insulator was 1.31 eV off (root mean square), where 0.5 was allowed and predicting no change gives 1.28. The values were 1.0 eV off, and the worst, one each of TiO₂ and ZnO, 2.5 eV. Three changes of channel on silica were 0.95 eV off, against 0.57. Six conduction edges by internal photoemission were from 0.4 eV too low to 1.4 eV too high. These figures are from before hydrogen was tethered to the anions in the melt. The channel's gap, which the barrier for electrons subtracts, is unchecked, as are the density, the permittivity and the bonds.", "properties": {}}, "caveats": ["The barriers rest on the dipoles of the film's faces, which the potential and the assumed amount of hydrogen set, and the standard errors leave that out. The potential feels no long-range field, and nothing keeps a film unpolarised. So a stack's barriers are for the film's middle, between faces whose own can differ by 2 eV. An insulator that is grown on a sheet may meet it quite differently, and its screening of the sheet's gap isn't included.", "A stack has a gap if r²SCAN gives it over 0.3 eV at its one k-point. The others are averaged in, and the mean is unsound if they are the majority.", "By our own rule, a cell is partly crystallised if its cations' strongest Bragg peak is over half a perfect crystal's. Glassy ones have 0.15 to 0.4 of it, and some lie between.", "The hybrid's gaps of these glasses can miss those of real films by about 2 eV either way. Silica's is 9.9 eV against a measured 8.9 (Afanas'ev and Stesmans, 2000).", "The quick quench leaves defects in some films, such as molecules of water, or silicon with under four anions."], "this_stack": {"electron_barrier_ev": 2.739, "hole_barrier_ev": 2.075, "r2scan_gap_at_one_k_point_ev": 1.061}, "mean_of_all_stacks": {"electron_barrier_ev": 2.784, "hole_barrier_ev": 2.032, "percent_with_a_gap": 100.0}, "partly_crystallised": false, "strongest_bragg_peak_of_the_cations": 0.161, "closest_pair_across_without_hydrogen": {"atoms": "Se–O", "angstrom": 3.0}, "hydrogens_on_no_anion": 0, "oxygens_with_two_or_more_hydrogens": 0, "silicons_with_under_four_anions": 0, "quench_ps": 15.0, "structure_from_learned_potential": {"lattice_angstrom": [[11.46, 0.0, 0.0], [-5.73, 9.924, 0.0], [0.0, 0.0, 26.718]], "sites_fractional": [["Mo", 0.1611, 0.6431, 0.0591], ["Se", 0.8264, 0.3108, 0.9957], ["Se", 0.8281, 0.3094, 0.1196], ["Mo", 0.3269, 0.9767, 0.0589], ["Se", 0.9937, 0.6428, 0.9981], ["Se", 0.9925, 0.6436, 0.1198], ["Mo", 0.1598, 0.1435, 0.0581], ["Se", 0.8276, 0.8106, 0.996], ["Se", 0.8273, 0.8118, 0.1205], ["Mo", 0.3256, 0.4765, 0.0586], ["Se", 0.9934, 0.1431, 0.9956], ["Se", 0.9934, 0.144, 0.1197], ["Mo", 0.4939, 0.8115, 0.0591], ["Se", 0.1609, 0.478, 0.9961], ["Se", 0.1582, 0.4747, 0.12], ["Mo", 0.493, 0.3112, 0.0585], ["Se", 0.1611, 0.9764, 0.9967], ["Se", 0.1601, 0.9777, 0.1205], ["Mo", 0.6621, 0.6454, 0.0584], ["Se", 0.3267, 0.3109, 0.9963], ["Se", 0.3255, 0.31, 0.1203], ["Mo", 0.827, 0.9769, 0.0579], ["Se", 0.4938, 0.6441, 0.998], ["Se", 0.4937, 0.6438, 0.1204], ["Mo", 0.6607, 0.1437, 0.0582], ["Se", 0.3266, 0.809, 0.9974], ["Se", 0.3267, 0.8105, 0.1212], ["Mo", 0.8253, 0.4755, 0.0585], ["Se", 0.4937, 0.1449, 0.997], ["Se", 0.4938, 0.1445, 0.1203], ["Mo", 0.9933, 0.8116, 0.0586], ["Se", 0.6602, 0.4774, 0.9964], ["Se", 0.6592, 0.4783, 0.1199], ["Mo", 0.9935, 0.31, 0.0574], ["Se", 0.6595, 0.9766, 0.9964], ["Se", 0.6613, 0.9782, 0.1204], ["O", 0.6862, 0.3702, 0.7158], ["O", 0.6953, 0.0526, 0.2822], ["Mg", 0.1436, 0.4877, 0.811], ["O", 0.671, 0.0168, 0.5599], ["Mg", 0.8965, 0.2912, 0.4345], ["Mg", 0.9029, 0.4239, 0.3441], ["O", 0.3239, 0.0646, 0.4436], ["O", 0.9003, 0.8866, 0.7959], ["O", 0.5808, 0.2991, 0.3989], ["O", 0.2384, 0.3814, 0.4881], ["O", 0.0799, 0.9009, 0.4907], ["O", 0.2467, 0.4144, 0.7047], ["Mg", 0.3131, 0.3462, 0.7643], ["O", 0.4753, 0.7881, 0.3044], ["Mg", 0.6349, 0.7104, 0.4435], ["Mg", 0.7452, 0.2351, 0.2605], ["O", 0.21, 0.6878, 0.8299], ["Mg", 0.417, 0.5927, 0.2846], ["O", 0.5299, 0.9157, 0.8085], ["Mg", 0.6305, 0.4018, 0.2801], ["O", 0.4336, 0.6598, 0.8826], ["Si", 0.9834, 0.0719, 0.6184], ["O", 0.0751, 0.1586, 0.3082], ["O", 0.8227, 0.8633, 0.46], ["Mg", 0.1063, 0.506, 0.2709], ["Mg", 0.0176, 0.0878, 0.8079], ["Mg", 0.6047, 0.3072, 0.5601], ["O", 0.8425, 0.0015, 0.3564], ["Mg", 0.3954, 0.8033, 0.8578], ["O", 0.9611, 0.3858, 0.842], ["Mg", 0.4911, 0.2194, 0.4642], ["Mg", 0.5586, 0.091, 0.8373], ["Mg", 0.4915, 0.42, 0.3758], ["O", 0.3775, 0.4178, 0.5952], ["O", 0.1064, 0.9451, 0.3946], ["O", 0.6945, 0.3488, 0.2218], ["O", 0.4686, 0.2149, 0.8491], ["O", 0.3964, 0.7503, 0.5747], ["O", 0.1135, 0.5181, 0.7397], ["O", 0.5313, 0.6321, 0.5053], ["O", 0.5414, 0.3785, 0.506], ["O", 0.7899, 0.5058, 0.3232], ["Mg", 0.418, 0.0818, 0.6615], ["Mg", 0.97, 0.6684, 0.3065], ["O", 0.8621, 0.751, 0.5603], ["O", 0.2162, 0.6047, 0.6536], ["O", 0.8498, 0.6296, 0.4699], ["O", 0.5058, 0.9073, 0.4819], ["O", 0.6994, 0.4921, 0.5957], ["O", 0.5726, 0.21, 0.6243], ["O", 0.2823, 0.5746, 0.232], ["O", 0.0037, 0.2476, 0.7776], ["O", 0.0189, 0.81, 0.6829], ["Mg", 0.1219, 0.6009, 0.4115], ["O", 0.2533, 0.5119, 0.324], ["O", 0.7105, 0.4385, 0.8413], ["Si", 0.8822, 0.2309, 0.8177], ["O", 0.4971, 0.4666, 0.8664], ["Mg", 0.8793, 0.2004, 0.5417], ["O", 0.9021, 0.7807, 0.3393], ["O", 0.586, 0.2195, 0.3046], ["Mg", 0.7097, 0.594, 0.5256], ["Mg", 0.7624, 0.4867, 0.4208], ["Mg", 0.9032, 0.6622, 0.615], ["O", 0.5112, 0.393, 0.7786], ["O", 0.086, 0.0416, 0.8772], ["O", 0.4724, 0.3916, 0.6871], ["Mg", 0.0183, 0.2888, 0.7066], ["Mg", 0.8976, 0.1504, 0.3087], ["O", 0.8428, 0.3022, 0.5957], ["Mg", 0.6853, 0.1318, 0.6164], ["Mg", 0.4707, 0.8767, 0.4113], ["O", 0.2344, 0.8171, 0.7419], ["O", 0.5412, 0.6753, 0.6424], ["O", 0.9328, 0.3328, 0.2856], ["Mg", 0.2833, 0.7054, 0.3297], ["Mg", 0.3462, 0.5748, 0.6074], ["Si", 0.1665, 0.0143, 0.4496], ["O", 0.0529, 0.6503, 0.2447], ["Mg", 0.2399, 0.752, 0.6001], ["O", 0.2438, 0.084, 0.6848], ["Si", 0.1486, 0.4552, 0.5088], ["Si", 0.5993, 0.4425, 0.7256], ["O", 0.3139, 0.4801, 0.8115], ["Mg", 0.7515, 0.3874, 0.6448], ["O", 0.6048, 0.8294, 0.4001], ["Si", 0.1848, 0.2847, 0.4374], ["Mg", 0.9249, 0.919, 0.5233], ["Mg", 0.4152, 0.4387, 0.5233], ["Mg", 0.5563, 0.5174, 0.6283], ["Mg", 0.0594, 0.6483, 0.7071], ["Mg", 0.6631, 0.1982, 0.7356], ["Mg", 0.0161, 0.4841, 0.6026], ["Si", 0.6125, 0.1982, 0.3633], ["O", 0.703, 0.8963, 0.7325], ["O", 0.926, 0.4686, 0.4162], ["O", 0.7335, 0.2054, 0.8013], ["Si", 0.6242, 0.0448, 0.5053], ["Mg", 0.4989, 0.9756, 0.2944], ["Si", 0.4618, 0.5725, 0.8372], ["O", 0.9519, 0.0847, 0.5605], ["Mg", 0.7196, 0.6299, 0.3362], ["O", 0.5772, 0.685, 0.8026], ["Si", 0.1416, 0.943, 0.6542], ["Mg", 0.9144, 0.7868, 0.421], ["O", 0.9551, 0.6861, 0.8805], ["Mg", 0.5726, 0.6982, 0.7189], ["O", 0.6491, 0.5762, 0.403], ["Si", 0.7398, 0.002, 0.6881], ["O", 0.7676, 0.1104, 0.4723], ["Mg", 0.8976, 0.523, 0.8391], ["O", 0.3, 0.9037, 0.3025], ["Mg", 0.1774, 0.3268, 0.341], ["Mg", 0.9997, 0.9849, 0.3405], ["O", 0.5012, 0.0377, 0.372], ["O", 0.1337, 0.1352, 0.4606], ["O", 0.7647, 0.2314, 0.3738], ["O", 0.1709, 0.4771, 0.5679], ["O", 0.4657, 0.0678, 0.7325], ["O", 0.2566, 0.9136, 0.6312], ["O", 0.9953, 0.6762, 0.781], ["O", 0.9932, 0.3497, 0.4988], ["O", 0.0653, 0.989, 0.6139], ["O", 0.599, 0.9645, 0.6591], ["Si", 0.2518, 0.5624, 0.7077], ["Si", 0.5551, 0.3772, 0.8376], ["O", 0.2203, 0.1596, 0.7875], ["Mg", 0.2702, 0.105, 0.8511], ["O", 0.8382, 0.9831, 0.648], ["O", 0.0573, 0.6614, 0.5735], ["O", 0.8523, 0.0876, 0.8423], ["O", 0.0674, 0.2943, 0.4076], ["O", 0.3917, 0.6843, 0.7284], ["Mg", 0.4374, 0.8768, 0.7427], ["Mg", 0.5752, 0.837, 0.6038], ["Mg", 0.2797, 0.0383, 0.7531], ["O", 0.0724, 0.2086, 0.6501], ["O", 0.2827, 0.7802, 0.3967], ["O", 0.1879, 0.9152, 0.8202], ["O", 0.0803, 0.6002, 0.3359], ["Si", 0.1585, 0.7708, 0.7959], ["O", 0.6936, 0.6072, 0.7211], ["O", 0.2165, 0.5946, 0.477], ["O", 0.588, 0.1646, 0.5106], ["Mg", 0.9953, 0.8521, 0.849], ["O", 0.8032, 0.1643, 0.6985], ["Mg", 0.7806, 0.9817, 0.4241], ["Mg", 0.8799, 0.7548, 0.7445], ["O", 0.9296, 0.5349, 0.6584], ["O", 0.3066, 0.327, 0.3976], ["Mg", 0.9935, 0.7191, 0.5186], ["Mg", 0.7061, 0.8966, 0.8066], ["Mg", 0.4092, 0.7174, 0.5053], ["O", 0.4398, 0.9708, 0.8909], ["Mg", 0.2798, 0.3006, 0.6529], ["Mg", 0.6611, 0.8969, 0.3299], ["O", 0.5384, 0.5042, 0.3042], ["Mg", 0.2878, 0.9476, 0.3773], ["H", 0.3005, 0.6246, 0.2015], ["H", 0.7507, 0.4088, 0.1961], ["H", 0.041, 0.6641, 0.2102], ["H", 0.2365, 0.8735, 0.2753], ["H", 0.4222, 0.9954, 0.923], ["H", 0.9446, 0.6747, 0.9161], ["H", 0.0545, 0.0654, 0.9067], ["H", 0.4487, 0.6435, 0.9171]]}, "structure_after_r2scan": {"lattice_angstrom": [[11.46, 0.0, 0.0], [-5.73, 9.924, 0.0], [0.0, 0.0, 26.718]], "sites_fractional": [["Mo", 0.1322, 0.6004, 0.0602], ["Se", 0.7971, 0.2673, 0.9971], ["Se", 0.7994, 0.2673, 0.1219], ["Mo", 0.2977, 0.9346, 0.0606], ["Se", 0.9646, 0.5993, 0.9986], ["Se", 0.9635, 0.6003, 0.1213], ["Mo", 0.1321, 0.1012, 0.0601], ["Se", 0.7993, 0.769, 0.997], ["Se", 0.7986, 0.7685, 0.1219], ["Mo", 0.2963, 0.4336, 0.0604], ["Se", 0.9655, 0.1013, 0.9975], ["Se", 0.9646, 0.1018, 0.1217], ["Mo", 0.4654, 0.7695, 0.0603], ["Se", 0.1322, 0.4353, 0.9973], ["Se", 0.1298, 0.433, 0.1225], ["Mo", 0.4646, 0.2705, 0.0606], ["Se", 0.1327, 0.9348, 0.9977], ["Se", 0.1309, 0.9345, 0.1225], ["Mo", 0.6331, 0.6021, 0.0592], ["Se", 0.298, 0.2684, 0.9978], ["Se", 0.297, 0.2681, 0.1229], ["Mo", 0.7978, 0.9346, 0.0596], ["Se", 0.4639, 0.6008, 0.9991], ["Se", 0.4659, 0.6014, 0.1219], ["Mo", 0.6323, 0.1011, 0.0602], ["Se", 0.2981, 0.7682, 0.998], ["Se", 0.2983, 0.7681, 0.1225], ["Mo", 0.7958, 0.4326, 0.0599], ["Se", 0.4649, 0.104, 0.9997], ["Se", 0.4657, 0.1027, 0.1227], ["Mo", 0.9652, 0.7688, 0.0597], ["Se", 0.6309, 0.4342, 0.9971], ["Se", 0.6311, 0.4371, 0.1219], ["Mo", 0.9651, 0.2686, 0.0591], ["Se", 0.6312, 0.9349, 0.9974], ["Se", 0.6325, 0.9349, 0.1225], ["O", 0.6925, 0.3778, 0.7157], ["O", 0.6987, 0.0599, 0.2801], ["Mg", 0.1526, 0.497, 0.8107], ["O", 0.6783, 0.0272, 0.5594], ["Mg", 0.9009, 0.3001, 0.4335], ["Mg", 0.9069, 0.4329, 0.3429], ["O", 0.3284, 0.0741, 0.4426], ["O", 0.9084, 0.898, 0.797], ["O", 0.586, 0.3081, 0.3974], ["O", 0.2437, 0.3923, 0.4867], ["O", 0.084, 0.9116, 0.4899], ["O", 0.2515, 0.4241, 0.7043], ["Mg", 0.3243, 0.3555, 0.7625], ["O", 0.4764, 0.7949, 0.3005], ["Mg", 0.637, 0.7179, 0.4414], ["Mg", 0.7512, 0.2442, 0.2605], ["O", 0.2185, 0.6974, 0.831], ["Mg", 0.4209, 0.5988, 0.2816], ["O", 0.5399, 0.9251, 0.8081], ["Mg", 0.6342, 0.4084, 0.2767], ["O", 0.4436, 0.6676, 0.8828], ["Si", 0.9906, 0.0798, 0.6179], ["O", 0.0797, 0.1656, 0.3068], ["O", 0.8248, 0.8707, 0.458], ["Mg", 0.1132, 0.5116, 0.2701], ["Mg", 0.0264, 0.0992, 0.8076], ["Mg", 0.6102, 0.3173, 0.5596], ["O", 0.8435, 0.0047, 0.354], ["Mg", 0.4059, 0.8106, 0.8573], ["O", 0.9709, 0.3971, 0.8432], ["Mg", 0.4963, 0.2275, 0.4632], ["Mg", 0.5696, 0.0992, 0.8387], ["Mg", 0.4973, 0.4295, 0.3739], ["O", 0.3848, 0.4262, 0.5947], ["O", 0.1099, 0.9555, 0.3938], ["O", 0.7104, 0.3623, 0.2187], ["O", 0.476, 0.2218, 0.8513], ["O", 0.4028, 0.7591, 0.5744], ["O", 0.1214, 0.5311, 0.7402], ["O", 0.5364, 0.6414, 0.5045], ["O", 0.5494, 0.3895, 0.5045], ["O", 0.7975, 0.5139, 0.3169], ["Mg", 0.4263, 0.0924, 0.6619], ["Mg", 0.9795, 0.6771, 0.3041], ["O", 0.8669, 0.7626, 0.5602], ["O", 0.222, 0.6143, 0.6532], ["O", 0.8549, 0.64, 0.4704], ["O", 0.5104, 0.9181, 0.4821], ["O", 0.7043, 0.5013, 0.5958], ["O", 0.5796, 0.22, 0.6239], ["O", 0.2845, 0.5692, 0.2266], ["O", 0.0115, 0.2591, 0.7778], ["O", 0.0283, 0.8235, 0.685], ["Mg", 0.1231, 0.6128, 0.4119], ["O", 0.2589, 0.5194, 0.3215], ["O", 0.719, 0.4462, 0.8466], ["Si", 0.8917, 0.2425, 0.8187], ["O", 0.5038, 0.4735, 0.8678], ["Mg", 0.888, 0.2112, 0.5419], ["O", 0.9104, 0.7877, 0.3373], ["O", 0.59, 0.2276, 0.3027], ["Mg", 0.7144, 0.6062, 0.5257], ["Mg", 0.7635, 0.4934, 0.4239], ["Mg", 0.9076, 0.6729, 0.6148], ["O", 0.5238, 0.4014, 0.7805], ["O", 0.0942, 0.0531, 0.878], ["O", 0.4774, 0.4033, 0.6899], ["Mg", 0.0242, 0.2969, 0.7063], ["Mg", 0.9016, 0.1566, 0.3076], ["O", 0.8514, 0.3119, 0.5966], ["Mg", 0.6919, 0.1413, 0.616], ["Mg", 0.4734, 0.889, 0.4118], ["O", 0.2422, 0.8292, 0.7432], ["O", 0.5471, 0.6835, 0.6424], ["O", 0.9392, 0.3399, 0.2846], ["Mg", 0.289, 0.7123, 0.3303], ["Mg", 0.3521, 0.5834, 0.6067], ["Si", 0.1709, 0.0246, 0.4487], ["O", 0.0634, 0.6564, 0.2425], ["Mg", 0.2467, 0.7626, 0.5994], ["O", 0.2522, 0.0953, 0.6854], ["Si", 0.1538, 0.4653, 0.5078], ["Si", 0.6078, 0.4518, 0.7267], ["O", 0.3223, 0.4864, 0.8114], ["Mg", 0.7595, 0.3978, 0.6447], ["O", 0.6039, 0.8372, 0.3986], ["Si", 0.1902, 0.2954, 0.4361], ["Mg", 0.9261, 0.9281, 0.5215], ["Mg", 0.421, 0.4474, 0.5222], ["Mg", 0.5613, 0.525, 0.629], ["Mg", 0.0666, 0.6601, 0.7075], ["Mg", 0.6712, 0.2066, 0.7363], ["Mg", 0.0233, 0.4954, 0.6027], ["Si", 0.6169, 0.207, 0.3617], ["O", 0.7122, 0.9034, 0.7321], ["O", 0.9269, 0.477, 0.4152], ["O", 0.7429, 0.2161, 0.8021], ["Si", 0.6315, 0.0553, 0.5048], ["Mg", 0.5014, 0.9849, 0.2923], ["Si", 0.4696, 0.5788, 0.8374], ["O", 0.9589, 0.0934, 0.5601], ["Mg", 0.7285, 0.6361, 0.3337], ["O", 0.5844, 0.6921, 0.803], ["Si", 0.1499, 0.954, 0.6551], ["Mg", 0.9178, 0.7938, 0.4199], ["O", 0.9578, 0.6971, 0.8841], ["Mg", 0.5781, 0.7057, 0.7186], ["O", 0.6576, 0.5861, 0.4007], ["Si", 0.7477, 0.0099, 0.6879], ["O", 0.7728, 0.1184, 0.471], ["Mg", 0.9071, 0.5352, 0.8408], ["O", 0.3039, 0.9162, 0.3016], ["Mg", 0.1816, 0.3345, 0.3397], ["Mg", 0.0033, 0.9912, 0.3392], ["O", 0.5058, 0.0467, 0.3706], ["O", 0.1394, 0.1463, 0.4593], ["O", 0.7695, 0.2399, 0.3715], ["O", 0.1772, 0.4871, 0.5669], ["O", 0.474, 0.0772, 0.7328], ["O", 0.2636, 0.9227, 0.6322], ["O", 0.0037, 0.6881, 0.7836], ["O", 0.9979, 0.3601, 0.498], ["O", 0.0742, 0.9986, 0.6141], ["O", 0.6069, 0.9735, 0.6592], ["Si", 0.2576, 0.5724, 0.7074], ["Si", 0.5639, 0.3846, 0.8398], ["O", 0.2289, 0.1696, 0.7874], ["Mg", 0.2771, 0.1178, 0.851], ["O", 0.8456, 0.9911, 0.6475], ["O", 0.063, 0.6728, 0.5736], ["O", 0.8634, 0.1004, 0.844], ["O", 0.0718, 0.3033, 0.4062], ["O", 0.3981, 0.6939, 0.7283], ["Mg", 0.445, 0.8863, 0.7426], ["Mg", 0.5812, 0.8454, 0.6036], ["Mg", 0.2883, 0.0475, 0.7535], ["O", 0.0787, 0.2168, 0.6497], ["O", 0.2858, 0.7905, 0.3961], ["O", 0.197, 0.9247, 0.8229], ["O", 0.0861, 0.6072, 0.3351], ["Si", 0.1673, 0.7814, 0.7973], ["O", 0.7018, 0.6162, 0.7219], ["O", 0.2209, 0.6048, 0.476], ["O", 0.5962, 0.1761, 0.5098], ["Mg", 0.0037, 0.8626, 0.8498], ["O", 0.8113, 0.1716, 0.6995], ["Mg", 0.7829, 0.9891, 0.422], ["Mg", 0.8868, 0.7676, 0.7447], ["O", 0.9366, 0.5474, 0.6585], ["O", 0.3122, 0.3381, 0.3963], ["Mg", 0.9991, 0.7313, 0.5189], ["Mg", 0.7152, 0.9055, 0.8063], ["Mg", 0.4146, 0.7273, 0.5048], ["O", 0.4596, 0.9758, 0.8935], ["Mg", 0.2846, 0.3096, 0.6523], ["Mg", 0.6607, 0.9026, 0.3282], ["O", 0.5444, 0.513, 0.3017], ["Mg", 0.2905, 0.9577, 0.3756], ["H", 0.3049, 0.6367, 0.2015], ["H", 0.7911, 0.4373, 0.2054], ["H", 0.0532, 0.6721, 0.208], ["H", 0.2413, 0.8868, 0.2741], ["H", 0.4249, 0.0005, 0.9217], ["H", 0.9077, 0.6734, 0.9148], ["H", 0.0567, 0.0799, 0.9049], ["H", 0.4376, 0.6354, 0.9168]]}, "definitions": "The barrier for holes is the channel's valence edge less the insulator's, and that for electrons is the insulator's conduction edge less the channel's. By our own rule, the glass's valence edge passes over one filled level for every 20 anions, which in oxides usually puts it 0.2 to 0.7 eV under the highest, and with nitrogen can put it further. Its conduction edge passes over up to as many empty levels that are spread over fewer than ten atoms.", "run_times": ["r²SCAN and HSE06 on the channel in our DFT code, 2 runs (3 to 12 atoms): 10 to 58 s each on 16 vCPUs (AMD EPYC).", "melt, quench and vibrations of the glass with PET-MAD, 6 runs (132 atoms): 2,830 to 3,625 s each on 4 vCPUs (AMD EPYC).", "r²SCAN relaxation of the glass in our DFT code, 6 runs (132 atoms): 139 to 285 s each on 16 vCPUs (AMD EPYC, Intel Xeon).", "levels of the glass in our DFT code, once with HSE06 and twice with dielectric-dependent PBE0, 6 runs (132 atoms): 309 to 537 s each on 16 vCPUs (AMD EPYC, Intel Xeon).", "melt and quench of the film with PET-MAD, 16 runs (166 atoms): 2,121 to 3,254 s each on 4 vCPUs (AMD EPYC).", "relaxation of the sheet on the film with PET-MAD and D3, 16 runs (202 atoms): 334 to 892 s each on 4 vCPUs (AMD EPYC, Intel Xeon).", "r²SCAN+rVV10 relaxation of the stack in our DFT code, 16 runs (202 atoms): 70 to 158 s each on 16 vCPUs (AMD EPYC, Intel Xeon)."]}